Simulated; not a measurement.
{"series": "Al0.75Sc0.25N with 3 Hf on cation sites and 1 cation vacancy, in a cell of 48 formula units, as a film", "what_changes": "the strain", "about": "These values are gathered from the members' own records, and the series may have further members that aren't given here. A pair of members is compared in the methods that have both. The methods disagree on it if two put it in opposite orders, each by more than any stated margin, and it's otherwise too close to tell if one is within that margin. Signs are counted likewise. A percentage is null where the mean size is within the margin. Agreement between methods doesn't show that they're right.", "quantities": [{"quantity": "the wurtzite phase's gap, in eV", "methods_and_checks": ["DFT, from structures that the learned potential PET-MAD proposed. Each semilocal functional has its own relaxations, and any other method is a single point on those of r²SCAN+rVV10. A film is a bulk cell, strained from its own composition's stress-free wurtzite phase. The gap counts a defect's level. The nearest checks against measurements follow. The HSE06 gap, against AlScN, AlBN, AlYN and ZnMgO films: 12% off on 13 values (mark 10%); the changes are 39% off; 7 of 8 go the right way. This missed our marks."], "members": [{"member": "-3%", "r²SCAN+rVV10": 2.7, "r²SCAN": 2.7, "PBEsol": 2.36, "LDA": 2.37, "HSE06": 3.51}, {"member": "-2%", "r²SCAN+rVV10": 2.79, "r²SCAN": 2.8, "PBEsol": 2.45, "LDA": 2.45, "HSE06": 3.61}, {"member": "-1%", "r²SCAN+rVV10": 2.86, "r²SCAN": 2.86, "PBEsol": 2.49, "LDA": 2.48, "HSE06": 3.68}, {"member": "0%", "r²SCAN+rVV10": 2.86, "r²SCAN": 2.88, "PBEsol": 2.48, "LDA": 2.46, "HSE06": 3.69}, {"member": "1%", "r²SCAN+rVV10": 2.84, "r²SCAN": 2.85, "PBEsol": 2.45, "LDA": 2.41, "HSE06": 3.67}, {"member": "2%", "note": "The wurtzite phase isn't kept in LDA.", "r²SCAN+rVV10": 2.8, "r²SCAN": 2.82, "PBEsol": 2.41, "HSE06": 3.64}, {"member": "3%", "note": "No value, as the wurtzite phase had 1 of its 24 columns turn over."}], "agreement": {"margin": 0.03, "all methods": {"on_each_member's_sign": {"agree": 6, "disagree": 0}, "on_each_pair's_order": {"agree": 7, "disagree": 1, "too_close_to_tell": 7}}, "r²SCAN against r²SCAN+rVV10": {"on_each_member's_sign": {"agree": 6, "disagree": 0}, "on_each_pair's_order": {"agree": 10, "disagree": 0, "too_close_to_tell": 5}, "mean_difference": 0.01, "mean_absolute_difference_as_percent_of_the_mean_size": 0.4, "mean_absolute_difference_in_changes_between_members_as_percent_of_their_mean_size": 15.2}, "PBEsol against r²SCAN+rVV10": {"on_each_member's_sign": {"agree": 6, "disagree": 0}, "on_each_pair's_order": {"agree": 9, "disagree": 0, "too_close_to_tell": 6}, "mean_difference": -0.368, "mean_absolute_difference_as_percent_of_the_mean_size": 13.1, "mean_absolute_difference_in_changes_between_members_as_percent_of_their_mean_size": 39.0}, "HSE06 against r²SCAN+rVV10": {"on_each_member's_sign": {"agree": 6, "disagree": 0}, "on_each_pair's_order": {"agree": 10, "disagree": 0, "too_close_to_tell": 5}, "mean_difference": 0.825, "mean_absolute_difference_as_percent_of_the_mean_size": 29.4, "mean_absolute_difference_in_changes_between_members_as_percent_of_their_mean_size": 18.1}, "LDA against r²SCAN+rVV10": {"on_each_member's_sign": {"agree": 5, "disagree": 0}, "on_each_pair's_order": {"agree": 4, "disagree": 1, "too_close_to_tell": 5}, "mean_difference": -0.376, "mean_absolute_difference_as_percent_of_the_mean_size": 13.4, "mean_absolute_difference_in_changes_between_members_as_percent_of_their_mean_size": 66.7}}}, {"quantity": "the barrier to uniform reversal by the layered hexagonal structure, in meV per formula unit", "methods_and_checks": ["DFT, from structures that the learned potential PET-MAD proposed. Each semilocal functional has its own relaxations, and any other method is a single point on those of r²SCAN+rVV10. A film is a bulk cell, strained from its own composition's stress-free wurtzite phase. A barrier is its top over the starting state, so it leaves out the larger climb from any lower structure on the way. Barriers have no measured values. The nearest checks against measurements follow, for r²SCAN+rVV10. The steepest slope of a uniform reversal's energy against its polarisation, in stress-free cells, against alloy films' coercive fields: 4.0 times as large on 9 values (mark 50%). This missed our marks. In clamped AlScN it's 6 times. Films switch by nuclei and moving walls. That slope's relative changes, against those of coercive fields: the changes are 39% off; 12 of 14 go the right way. This met our marks."], "members": [{"member": "-3%", "r²SCAN+rVV10": 390.6, "r²SCAN": 395.6, "PBEsol": 344.1, "LDA": 345.7, "HSE06": 386.9}, {"member": "-2%", "r²SCAN+rVV10": 320.1, "r²SCAN": 327.1, "PBEsol": 274.4, "LDA": 274.6, "HSE06": 317.8}, {"member": "-1%", "r²SCAN+rVV10": 256.4, "r²SCAN": 264.7, "PBEsol": 212.7, "LDA": 210.5, "HSE06": 255.2}, {"member": "0%", "r²SCAN+rVV10": 198.6, "r²SCAN": 207.7, "PBEsol": 157.3, "LDA": 153.3, "HSE06": 198.4}, {"member": "1%", "r²SCAN+rVV10": 146.3, "r²SCAN": 155.8, "PBEsol": 108.1, "LDA": 102.6, "HSE06": 146.9}, {"member": "2%", "note": "The wurtzite phase isn't kept in LDA. Its own record lists a doubt. In PBEsol, the reversed state of the route by the layered hexagonal structure had 1 of its 24 columns turn back.", "r²SCAN+rVV10": 99.1, "r²SCAN": 108.8, "HSE06": 100.4}, {"member": "3%", "note": "No value, as the wurtzite phase had 1 of its 24 columns turn over."}], "agreement": {"margin": 2.0, "all methods": {"on_each_member's_sign": {"agree": 6, "disagree": 0}, "on_each_pair's_order": {"agree": 15, "disagree": 0}}, "r²SCAN against r²SCAN+rVV10": {"on_each_member's_sign": {"agree": 6, "disagree": 0}, "on_each_pair's_order": {"agree": 15, "disagree": 0}, "mean_difference": 8.1, "mean_absolute_difference_as_percent_of_the_mean_size": 3.4, "mean_absolute_difference_in_changes_between_members_as_percent_of_their_mean_size": 1.6}, "HSE06 against r²SCAN+rVV10": {"on_each_member's_sign": {"agree": 6, "disagree": 0}, "on_each_pair's_order": {"agree": 15, "disagree": 0}, "mean_difference": -0.917, "mean_absolute_difference_as_percent_of_the_mean_size": 0.7, "mean_absolute_difference_in_changes_between_members_as_percent_of_their_mean_size": 1.7}, "PBEsol against r²SCAN+rVV10": {"on_each_member's_sign": {"agree": 5, "disagree": 0}, "on_each_pair's_order": {"agree": 10, "disagree": 0}, "mean_difference": -43.1, "mean_absolute_difference_as_percent_of_the_mean_size": 16.4, "mean_absolute_difference_in_changes_between_members_as_percent_of_their_mean_size": 3.4}, "LDA against r²SCAN+rVV10": {"on_each_member's_sign": {"agree": 5, "disagree": 0}, "on_each_pair's_order": {"agree": 10, "disagree": 0}, "mean_difference": -45.1, "mean_absolute_difference_as_percent_of_the_mean_size": 17.2, "mean_absolute_difference_in_changes_between_members_as_percent_of_their_mean_size": 0.8}}}, {"quantity": "the barrier on the lowest free path found, in meV per formula unit", "methods_and_checks": ["DFT, from structures that the learned potential PET-MAD proposed. Each semilocal functional has its own relaxations, and any other method is a single point on those of r²SCAN+rVV10. A film is a bulk cell, strained from its own composition's stress-free wurtzite phase. A barrier is its top over the starting state, so it leaves out the larger climb from any lower structure on the way. On a free path the rows of atoms needn't reverse in step, so its barrier depends on the cell's size. The main method is r²SCAN+rVV10. The other methods have only the saddle that is highest in the main one. Barriers have no measured values. The nearest checks against measurements follow, for r²SCAN+rVV10. The steepest slope of a uniform reversal's energy against its polarisation, in stress-free cells, against alloy films' coercive fields: 4.0 times as large on 9 values (mark 50%). This missed our marks. In clamped AlScN it's 6 times. Films switch by nuclei and moving walls. That slope's relative changes, against those of coercive fields: the changes are 39% off; 12 of 14 go the right way. This met our marks."], "members": [{"member": "-3%", "r²SCAN+rVV10": 78.3, "r²SCAN": 73.7, "PBEsol": 76.4, "LDA": 80.6, "HSE06": 71.6}, {"member": "-2%", "r²SCAN+rVV10": 70.9, "r²SCAN": 68.3, "PBEsol": 67.5, "LDA": 70.4, "HSE06": 66.8}, {"member": "-1%", "r²SCAN+rVV10": 64.9, "r²SCAN": 63.2, "PBEsol": 60.9, "LDA": 62.7, "HSE06": 61.8}, {"member": "0%", "r²SCAN+rVV10": 57.3, "r²SCAN": 56.4, "PBEsol": 52.5, "LDA": 53.4, "HSE06": 54.8}, {"member": "1%", "r²SCAN+rVV10": 42.1, "r²SCAN": 41.7, "PBEsol": 37.9, "LDA": 38.1, "HSE06": 40.5}, {"member": "2%", "note": "The wurtzite phase isn't kept in LDA.", "r²SCAN+rVV10": 37.6, "r²SCAN": 38.0, "PBEsol": 32.1, "HSE06": 36.1}, {"member": "3%", "note": "No value, as the wurtzite phase had 1 of its 24 columns turn over."}], "agreement": {"margin": 2.0, "all methods": {"on_each_member's_sign": {"agree": 6, "disagree": 0}, "on_each_pair's_order": {"agree": 15, "disagree": 0}}, "r²SCAN against r²SCAN+rVV10": {"on_each_member's_sign": {"agree": 6, "disagree": 0}, "on_each_pair's_order": {"agree": 15, "disagree": 0}, "mean_difference": -1.63, "mean_absolute_difference_as_percent_of_the_mean_size": 3.0, "mean_absolute_difference_in_changes_between_members_as_percent_of_their_mean_size": 10.9}, "PBEsol against r²SCAN+rVV10": {"on_each_member's_sign": {"agree": 6, "disagree": 0}, "on_each_pair's_order": {"agree": 15, "disagree": 0}, "mean_difference": -3.97, "mean_absolute_difference_as_percent_of_the_mean_size": 6.8, "mean_absolute_difference_in_changes_between_members_as_percent_of_their_mean_size": 7.5}, "HSE06 against r²SCAN+rVV10": {"on_each_member's_sign": {"agree": 6, "disagree": 0}, "on_each_pair's_order": {"agree": 15, "disagree": 0}, "mean_difference": -3.25, "mean_absolute_difference_as_percent_of_the_mean_size": 5.6, "mean_absolute_difference_in_changes_between_members_as_percent_of_their_mean_size": 11.5}, "LDA against r²SCAN+rVV10": {"on_each_member's_sign": {"agree": 5, "disagree": 0}, "on_each_pair's_order": {"agree": 10, "disagree": 0}, "mean_difference": -1.66, "mean_absolute_difference_as_percent_of_the_mean_size": 4.1, "mean_absolute_difference_in_changes_between_members_as_percent_of_their_mean_size": 18.6}}}, {"quantity": "the polarisation that reverses by the layered hexagonal structure, in μC/cm²", "methods_and_checks": ["DFT, from structures that the learned potential PET-MAD proposed. Each semilocal functional has its own relaxations, and any other method is a single point on those of r²SCAN+rVV10. A film is a bulk cell, strained from its own composition's stress-free wurtzite phase. The nearest checks against measurements follow, for r²SCAN+rVV10. The polarisation, against the remanent one of AlScN, AlBN, AlYN, AlGdN, GaScN and ZnMgO films: 7% off on 15 values (mark 10%); the changes are 37% off; 6 of 6 go the right way. This met our marks."], "members": [{"member": "-3%", "r²SCAN+rVV10": 119.8, "r²SCAN": 119.8, "PBEsol": 118.7, "LDA": 121.5}, {"member": "-2%", "r²SCAN+rVV10": 115.1, "r²SCAN": 115.6, "PBEsol": 113.7, "LDA": 114.5}, {"member": "-1%", "r²SCAN+rVV10": 108.5, "r²SCAN": 109.2, "PBEsol": 106.7, "LDA": 107.2}, {"member": "0%", "r²SCAN+rVV10": 101.8, "r²SCAN": 102.6, "PBEsol": 99.3, "LDA": 99.5}, {"member": "1%", "r²SCAN+rVV10": 94.7, "r²SCAN": 95.8, "PBEsol": 91.3, "LDA": 91.0}, {"member": "2%", "note": "The wurtzite phase isn't kept in LDA. Its own record lists a doubt. In PBEsol, the reversed state of the route by the layered hexagonal structure had 1 of its 24 columns turn back.", "r²SCAN+rVV10": 86.8, "r²SCAN": 88.5}, {"member": "3%", "note": "No value, as the wurtzite phase had 1 of its 24 columns turn over."}], "agreement": {"margin": 0.3, "all methods": {"on_each_member's_sign": {"agree": 6, "disagree": 0}, "on_each_pair's_order": {"agree": 15, "disagree": 0}}, "r²SCAN against r²SCAN+rVV10": {"on_each_member's_sign": {"agree": 6, "disagree": 0}, "on_each_pair's_order": {"agree": 15, "disagree": 0}, "mean_difference": 0.8, "mean_absolute_difference_as_percent_of_the_mean_size": 0.8, "mean_absolute_difference_in_changes_between_members_as_percent_of_their_mean_size": 4.5}, "PBEsol against r²SCAN+rVV10": {"on_each_member's_sign": {"agree": 5, "disagree": 0}, "on_each_pair's_order": {"agree": 10, "disagree": 0}, "mean_difference": -2.04, "mean_absolute_difference_as_percent_of_the_mean_size": 1.9, "mean_absolute_difference_in_changes_between_members_as_percent_of_their_mean_size": 9.0}, "LDA against r²SCAN+rVV10": {"on_each_member's_sign": {"agree": 5, "disagree": 0}, "on_each_pair's_order": {"agree": 10, "disagree": 0}, "mean_difference": -1.24, "mean_absolute_difference_as_percent_of_the_mean_size": 1.8, "mean_absolute_difference_in_changes_between_members_as_percent_of_their_mean_size": 19.7}}}]}